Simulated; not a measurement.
{"formula": "Y3Ru4Ga4", "space_group": "I-43m", "property": "Mössbauer parameters", "of": {"nucleus": "99Ru"}, "method": {"name": "r²SCAN", "program": "dft", "known_error": "In our tests its isomer shifts missed 11 measured ones by 0.06 mm/s on average, of a range of 1.9."}, "notes": ["The parameters are for atoms at rest. Velocities are for the γ ray of 89.4 keV. The coupling is eQVzz, for the excited level's tabulated quadrupole moment Q of +231 mb (Stone, IAEA, INDC(NDS)-0833, 2021).", "The isomer shift is against Ru metal, from the density at the nucleus by a straight line that is fitted to the measured shifts of 11 sites. Four of those are complex ions, which we calculated in salts of our own choice. We haven't compared this nucleus's calculated couplings with measured ones."], "structure": {"cell": {"a": 7.544}, "sites": [["Y", "6b", 0, 0.5, 0.5], ["Ru", "8c", 0.1263, 0.1263, 0.1263], ["Ga", "8c", 0.3077, 0.3077, 0.3077]], "relaxed_in": "r²SCAN", "starting_structure": "a calculated one from the Alexandria database"}, "values": {"sites": {"Ru": {"isomer_shift_mm_per_s": -0.24, "quadrupole_coupling_mm_per_s": -0.34, "Vzz_1e21_V_per_m2": -4.37, "asymmetry": 0, "Vzz_axis": "along ⟨111⟩ (towards a neighbouring Ga)"}}}, "ground_state": {"method": "r²SCAN", "program": "dft", "energy_above_hull_meV_per_atom": 73, "magnetic_order": "none"}, "notes_on_the_results": {"notes": ["By Löwdin's projections, Ru's d orbitals hold 7.49 electrons, and dxy + dx²−y² − (dxz + dyz)/2 − dz² is +0.13, with z along the axis of Vzz. These counts move charge from anions to cations, so they compare only between sites with like neighbours, and to about 0.03 electron. A positive imbalance makes Vzz more positive, but uneven p orbitals, which aren't counted, often outweigh it."]}, "run_times": {"this_property": ["r²SCAN single point with electric field gradients, 2 runs (11 atoms): 21 s (8×8×8 k-mesh) and 27 s (10×10×10 k-mesh) on 4 vCPUs.", "r²SCAN single point (11 atoms, 8×8×8 k-mesh): 28 s on 4 vCPUs (Intel Xeon).", "Together these used 5.1 vCPU-minutes."]}}